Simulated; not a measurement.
{"formula": "Sr4PbPt4O11", "space_group": "P-1", "property": "effective masses", "method": {"name": "r²SCAN without spin–orbit coupling or phonons, as the bare bands' conductivity masses, averaged over each edge's carriers at 300 K", "program": "The DFT code and BoltzTraP2 26.3.1"}, "notes": ["A carrier's mass is the harmonic mean over directions.", "The distance to the next band is the least at one k-point, among the states within 0.1 eV of the edge.", "Spin–orbit coupling on its heavy atoms can change the masses markedly.", "Values are capped at 50 mₑ. A heavier mass is only rough, and the interpolation's noise can make it far too light."], "caution": "Some of these results are doubtful; see the notes after them.", "values": {"electron_mass_mₑ": 0.74, "electron_masses_by_direction_mₑ": {"along [01−1]": 0.52, "at 4° from the normal to the bc plane": 0.87, "at 4° from [011]": 1.1}, "electron_density_of_states_mass_mₑ": 0.74, "effective_density_of_conduction_states_at_300_K_per_cm3": 1.6e+19, "conduction_bottom_at": "Γ", "distance_to_the_next_conduction_band_eV": 0.38, "hole_mass_mₑ": 14, "hole_masses_by_direction_mₑ": {"along a": 6.3, "at 3° from the normal to the ab plane": 32, "at 3° from b": "over 50"}, "hole_density_of_states_mass_mₑ": 16, "effective_density_of_valence_states_at_300_K_per_cm3": 1.6e+21, "valence_top_at": "Γ", "distance_to_the_next_valence_band_eV": 0.0}, "structure": {"cell": {"a": 5.691, "b": 9.992, "c": 10.098, "alpha": 89.53, "beta": 89.72, "gamma": 89.87}, "sites": [["Sr", "2i", 0.2494, 0.0338, 0.1268], ["Sr", "2i", 0.2504, 0.3753, 0.0473], ["Sr", "2i", 0.2512, 0.1151, 0.4835], ["Sr", "2i", 0.2511, 0.4659, 0.3944], ["Pb", "2i", 0.2161, 0.7548, 0.7285], ["Pt", "2i", 0.2486, 0.7932, 0.3539], ["Pt", "2i", 0.2499, 0.7022, 0.1071], ["Pt", "2i", 0.251, 0.128, 0.8163], ["Pt", "2i", 0.2505, 0.3766, 0.7228], ["O", "2i", 0, 0.9312, 0.3098], ["O", "2i", 0.001, 0.167, 0.9551], ["O", "2i", 0.0055, 0.5614, 0.1495], ["O", "2i", 0.0122, 0.3298, 0.5854], ["O", "2i", 0.1748, 0.2478, 0.2649], ["O", "2i", 0.2465, 0.8668, 0.5356], ["O", "2i", 0.2513, 0.5548, 0.6338], ["O", "2i", 0.488, 0.3281, 0.584], ["O", "2i", 0.4917, 0.5602, 0.1523], ["O", "2i", 0.4952, 0.9325, 0.31], ["O", "2i", 0.4971, 0.168, 0.9556]], "relaxed_in": "r²SCAN", "starting_structure": "a calculated one from the Materials Project"}, "ground_state": {"method": "r²SCAN", "program": "dft", "energy_above_hull_meV_per_atom": 0, "magnetic_order": "none"}, "notes_on_the_results": {"notes": ["Holes, whose edge lies at Γ: 6.30 mₑ along a, 31.6 at 3° from the normal to the ab plane and 55 at 3° from b, with a harmonic mean of 14.4. Their density-of-states mass, with all bands and valleys, is 15.7 mₑ. At the edge's own wavevector, the next band lies 0.06 eV lower. Among the states within 0.1 eV of the edge, that vertical distance falls to zero.", "The gap of these bands, 0.76 eV, is well under HSE06's with spin–orbit coupling, 1.69, so their edges may be other states than the real ones, or have other shapes.", "The remaining notes are on the crystal's structure and ground state.", "The ground state's band edges weren't searched for again with spin–orbit coupling, so its gap with that may be too wide.", "In our tests on compounds of Rh, Ir, Pd, Pt or Au with oxygen or a halogen, so narrow a gap in r²SCAN was typically 45 to 65% narrower than HSE06's, which may itself be too wide."], "on_the_method": {"known_error": "We have no test on bands as narrow as its holes', whose masses depend strongly on the functional, and whose real carriers often hop as small polarons."}}, "run_times": {"this_property": ["r²SCAN single point with band energies, 6 runs (40 atoms, 48 k-points): from 25 s (bands at 1 k-point) to 1.9 min (bands at 320 k-points) on 16 vCPUs (AMD EPYC), summing to 6.7 min.", "BoltzTraP2, band interpolation and Boltzmann transport (40 atoms, 11 bands, 572 irreducible k-points): 5 s on 4 vCPUs (AMD EPYC).", "Together these used 1.8 vCPU-hours."]}}